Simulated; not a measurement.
{"formula": "CeRu4Sb12", "space_group": "Im-3", "property": "the elastic constants, and the bulk, shear and Young's moduli, in a hybrid", "method": {"name": "small strains in a hybrid, starting from the crystal as relaxed in r²SCAN0", "program": "dft", "run_in": "r²SCAN0", "as_run": ["There are no reliable elastic constants in r²SCAN0. A cell's moments in r²SCAN differ between the two k-meshes, so it can't correct for the coarse k-mesh."], "in_general": "The crystal is strained slightly along each independent direction, in the hybrid that relaxed it and its own magnetic order. Each cell's atoms are relaxed on a coarse k-mesh, and r²SCAN's change of stress on a fine one corrects for that, except in a magnetic or correlated insulator, or where a strain nearly closes r²SCAN's gap. The moduli are Hill's means at 0 K. The DFT code relaxes the crystal and each strained cell's atoms, and gives the stresses. Our own scripts combine them and fit the constants."}, "caution": "Some of these results are doubtful; see the notes after them.", "structure": {"cell": {"a": 9.243}, "sites": [["Ce", "2a", 0, 0, 0], ["Ru", "8c", 0.25, 0.25, 0.25], ["Sb", "24g", 0, 0.1577, 0.342]], "relaxed_in": "r²SCAN0", "starting_structure": "a calculated one from the Materials Project"}, "values": {"bulk_modulus_in_GPa": null, "shear_modulus_in_GPa": null, "Young's_modulus_in_GPa": null}, "notes_on_the_results": {"notes": ["There are no reliable elastic constants in r²SCAN0. A cell's moments in r²SCAN differ between the two k-meshes, so it can't correct for the coarse k-mesh.", "A linear fit to the stresses all the same gives, in GPa, C₁₁ = 240, C₁₂ = 54.2, C₄₄ = 50.9 (atoms relaxed under strains of about 2%, averaged over magnetic domains). Hill's mean of those gives a bulk modulus of 116 GPa and a shear modulus of 64.9 GPa. These numbers may be far off, and don't count as results."]}, "run_times": {"this_calculation": ["r²SCAN relaxation in a fixed cell for the elastic constants, 7 runs (17 atoms, 7×7×7 k-mesh, spin-polarised): from 11 min to 37 min (both of those: 5 steps) on 16 vCPUs, summing to 2.1 h.", "r²SCAN relaxation in a fixed cell for the elastic constants, with its SCF unconverged (17 atoms, 7×7×7 k-mesh, spin-polarised): 19 min on 16 vCPUs (Intel Xeon).", "r²SCAN0 relaxation in a fixed cell for the elastic constants, 7 runs (17 atoms, 2×2×2 k-mesh, spin-polarised): from 20 min (5 steps) to 61 min (6 steps) on 16 vCPUs, summing to 4.5 h.", "r²SCAN single point for the elastic constants, 13 runs (17 atoms, spin-polarised): from 1.9 min (16 k-points) to 9.8 min (2×2×2 k-mesh) on 4 vCPUs, summing to 76 min.", "r²SCAN single point for the elastic constants, 7 runs (17 atoms, 7×7×7 k-mesh, spin-polarised): 5.9 to 11 min each on 16 vCPUs, summing to 58 min.", "r²SCAN single point for the elastic constants, with its SCF unconverged (17 atoms, 7×7×7 k-mesh, spin-polarised): 8.9 min on 16 vCPUs (AMD EPYC).", "r²SCAN0 single point for the elastic constants, 6 runs (17 atoms, 16 k-points, spin-polarised): 7.1 to 33 min each on 16 vCPUs, summing to 97 min.", "Together these used 159 vCPU-hours."]}}